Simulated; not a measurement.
{"formula": "C19H19NO", "space_group": "Cc", "property": "band gap", "method": {"name": "HSE06, without phonons or spin–orbit coupling, but for the values that name the coupling", "program": "dft", "known_error": "In our tests on crystals of molecules or rare-gas atoms, HSE06's gap was 2 to 4.6 eV narrower than our G₀W₀'s and 3.8 narrower than one measured band gap, though 0.3 above one edge of absorption."}, "notes": ["Coordinates of k are in the reciprocal axes of the conventional cell."], "structure": {"cell": {"a": 12.096, "b": 10.13, "c": 11.22, "beta": 97.5}, "sites": [["C", "4a", 0, 0.0102, 0], ["C", "4a", 0.0169, 0.3861, 0.8409], ["C", "4a", 0.0316, 0.123, 0.4416], ["C", "4a", 0.0442, 0.4529, 0.4974], ["C", "4a", 0.0638, 0.4211, 0.9562], ["C", "4a", 0.1134, 0.0526, 0.0707], ["C", "4a", 0.1534, 0.1467, 0.4981], ["C", "4a", 0.159, 0.0802, 0.622], ["C", "4a", 0.1947, 0.0851, 0.98], ["C", "4a", 0.2273, 0.0532, 0.4354], ["C", "4a", 0.2638, 0.4672, 0.2545], ["C", "4a", 0.2856, 0.4085, 0.7098], ["C", "4a", 0.3143, 0.3564, 0.2129], ["C", "4a", 0.3597, 0.3955, 0.6257], ["C", "4a", 0.3871, 0.371, 0.1274], ["C", "4a", 0.4126, 0.4949, 0.0832], ["C", "4a", 0.4488, 0.2688, 0.9623], ["C", "4a", 0.4536, 0.0204, 0.2717], ["C", "4a", 0.478, 0.1333, 0.9219], ["H", "4a", 0.0269, 0.112, 0.344], ["H", "4a", 0.0283, 0.2889, 0.8041], ["H", "4a", 0.0789, 0.4221, 0.5867], ["H", "4a", 0.1045, 0.1311, 0.1355], ["H", "4a", 0.115, 0.3524, 0.0135], ["H", "4a", 0.1058, 0.1261, 0.6817], ["H", "4a", 0.1561, 0.1473, 0.9065], ["H", "4a", 0.1796, 0.2496, 0.4976], ["H", "4a", 0.2129, 0.0622, 0.3377], ["H", "4a", 0.2071, 0.4563, 0.3211], ["H", "4a", 0.244, 0.0746, 0.6685], ["H", "4a", 0.2457, 0.3213, 0.7405], ["H", "4a", 0.2674, 0.1376, 0.0244], ["H", "4a", 0.298, 0.2582, 0.2451], ["H", "4a", 0.3154, 0.074, 0.4643], ["H", "4a", 0.368, 0.2952, 0.912], ["H", "4a", 0.3788, 0.2977, 0.5939], ["H", "4a", 0.4158, 0.045, 0.1814], ["H", "4a", 0.4714, 0.4162, 0.4314], ["O", "4a", 0.4338, 0.2591, 0.0874], ["N", "4a", 0.4339, 0.1008, 0.8103]], "relaxed_in": "r²SCAN+rVV10", "starting_structure": "a measured one from the Crystallography Open Database"}, "values": {"band_gap_eV": 4.43, "gap_type": "direct", "valence_top_at": "zone-boundary point k = (1, 0, 0)", "conduction_bottom_at": "zone-boundary point k = (1, 0, 0)", "least_direct_gap_eV": 4.43, "band_gap_with_spin_orbit_eV": 4.43}, "ground_state": {"method": "r²SCAN+rVV10", "program": "dft", "energy_above_hull_meV_per_atom": 162, "band_gap_eV": 3.54, "magnetic_order": "none"}, "notes_on_the_results": {"notes": ["Spin–orbit coupling doesn't change the gap in r²SCAN on this structure, and so is taken not to change HSE06's.", "The remaining notes are on the crystal's structure and ground state.", "Its volume ends 5% smaller than in the measured structure from which it began. The calculation leaves out thermal and zero-point expansion."]}, "run_times": {"this_property": ["HSE06 single point with band energies (80 atoms, 8 k-points, bands at 3 k-points): 42 s on 16 vCPUs (AMD EPYC).", "r²SCAN single point, 2 runs (80 atoms): 18 s (16 k-points) and 24 s (60 k-points) on 16 vCPUs.", "r²SCAN single point with band energies, 2 runs (80 atoms, 16 k-points): 19 s (bands at 10 k-points) and 45 s (bands at 52 k-points) on 16 vCPUs (Intel Xeon).", "r²SCAN+SOC single point with band energies (80 atoms, 16 k-points, with a search for the band edges over many further k-points): 2.2 min on 16 vCPUs (AMD EPYC).", "Together these used 75 vCPU-minutes.", "Of these, the runs added for a study of the band edges with spin–orbit coupling (methods run: r²SCAN, r²SCAN+SOC) used 63 vCPU-minutes.", "A calculation may also rest on runs that weren't added for it."]}}